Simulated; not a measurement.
{"formula": "C20H16FeN6O10", "space_group": "P-1", "property": "band gap", "method": {"name": "HSE06, without phonons or spin–orbit coupling", "program": "dft", "known_error": "In our tests on 44 magnetic insulators of 3d metals, HSE06 missed the measured gap, mostly an edge of absorption, by 0.7 eV on average, and was usually too wide."}, "notes": ["The least direct gap is taken within one spin.", "Coordinates of k are in the reciprocal axes of the conventional cell.", "The remaining notes are on the crystal's structure and ground state.", "r²SCAN+rVV10 can choose the wrong magnetic order, or give one to a crystal that really has none."], "caution": "The crystal's structure or ground state is in some doubt; see the notes after the results.", "structure": {"cell": {"a": 6.675, "b": 8.253, "c": 9.337, "alpha": 83.23, "beta": 84.3, "gamma": 74.65}, "sites": [["Fe", "1a", 0, 0, 0], ["C", "2i", 0.1709, 0.638, 0.0192], ["C", "2i", 0.1742, 0.3148, 0.5287], ["C", "2i", 0.1905, 0.2941, 0.3823], ["C", "2i", 0.1962, 0.1748, 0.629], ["C", "2i", 0.2297, 0.0163, 0.5794], ["C", "2i", 0.2338, 0.6917, 0.8695], ["C", "2i", 0.2453, 0.0066, 0.43], ["C", "2i", 0.2491, 0.8659, 0.6796], ["C", "2i", 0.3395, 0.5963, 0.7602], ["C", "2i", 0.4549, 0.4188, 0.7577], ["O", "2i", 0.0654, 0.7529, 0.0939], ["O", "2i", 0.2237, 0.4831, 0.064], ["O", "2i", 0.281, 0.0262, 0.071], ["O", "2i", 0.4361, 0.3182, 0.8745], ["O", "2i", 0.4353, 0.6291, 0.3505], ["N", "2i", 0.1803, 0.8588, 0.8194], ["N", "2i", 0.2282, 0.1416, 0.3342], ["N", "2i", 0.3437, 0.7088, 0.6414], ["H", "2i", 0.1488, 0.4396, 0.5632], ["H", "2i", 0.1775, 0.4, 0.2997], ["H", "2i", 0.1875, 0.188, 0.7433], ["H", "2i", 0.2637, 0.0802, 0.1637], ["H", "2i", 0.272, 0.8864, 0.385], ["H", "2i", 0.339, 0.3858, 0.9594], ["H", "2i", 0.3927, 0.9237, 0.0815], ["H", "2i", 0.4074, 0.676, 0.5412]], "relaxed_in": "r²SCAN+rVV10", "starting_structure": "a measured one from the Crystallography Open Database"}, "values": {"band_gap_eV": 2.18, "gap_type": "indirect, but nearly direct", "valence_top_at": "zone-boundary point k = (0.5, 0, 0)", "conduction_bottom_at": "zone-boundary point k = (0.5, 0.5, 0.5)", "least_direct_gap_eV": 2.19, "least_direct_gap_at": "zone-boundary point k = (0.5, 0.5, 0.5)"}, "ground_state": {"method": "r²SCAN+rVV10", "program": "dft", "energy_above_hull_meV_per_atom": 173, "band_gap_eV": 0.63, "magnetic_order": "ferromagnetic", "kind_of_order_is_decided_in_this_method": false}, "notes_on_the_results": {"notes": ["Both edges belong to the minority spin.", "The remaining notes are on the crystal's structure and ground state.", "Its volume ends 8% smaller than in the measured structure from which it began. The calculation leaves out thermal and zero-point expansion.", "The magnetic order is undecided, since the lowest states are too close to rank with confidence."]}, "run_times": {"this_property": ["HSE06 single point with band energies (53 atoms, 18 k-points, bands at 7 k-points, spin-polarised): 5.2 min on 16 vCPUs (Intel Xeon)."]}}